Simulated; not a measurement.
{"formula": "Ru2Si3", "space_group": "Pbcn", "property": "point defect", "of": {"defect": "P on Si's site", "site": ["Si", "8d", 0.0739, 0.2062, 0.9428]}, "method": {"name": "HSE06 supercell at one k-point, with the atoms relaxed from where r²SCAN left them after a search in PBEsol, and corrected for its size, with r²SCAN's changes of energy in a larger supercell of 160 atoms", "program": "VASP 6.6.1, with our DFT code for the band gap and the permittivities, and pydefect 0.10.1 for the correction", "known_error": "Twenty donors' levels were 0.13 eV from measured ones on average, but the eight deeper than 0.1 eV were 0.3 off and the worst 1.2; those tests had no larger supercell and no relaxation in the hybrid."}, "notes": ["Only the nearest neighbours are listed, so longer bonds may be left out. An element's sites are numbered in the order in which the structure lists them.", "A shallow level's depth isn't the hybrid's own, since the model takes its mass and permittivity from the study in r²SCAN.", "The remaining notes are on the crystal's structure and ground state.", "In an intermetallic compound, boride, carbide or silicide of a transition metal, the gap in r²SCAN can be too wide as well as too narrow."], "caution": "Some of these results are doubtful; see the notes after them.", "structure": {"cell": {"a": 11.084, "b": 8.946, "c": 5.536}, "sites": [["Ru", "4c", 0, 0.0399, 0.25], ["Ru", "4c", 0, 0.5761, 0.25], ["Ru", "8d", 0.2456, 0.1877, 0.2372], ["Si", "8d", 0.0739, 0.2062, 0.9428], ["Si", "8d", 0.1328, 0.3972, 0.3964], ["Si", "8d", 0.1792, 0.0631, 0.5869]], "relaxed_in": "r²SCAN", "starting_structure": "a calculated one from the Materials Project"}, "values": {"host_band_gap_eV": 1.09, "stable_charges": [1, 0], "further_charges_may_be_stable": true, "transition_levels": [{"charges": "+1/0", "above_valence_band_eV": 1.09, "below_conduction_band_eV": 0.0, "kind": "shallow donor"}]}, "ground_state": {"method": "r²SCAN", "program": "our DFT code", "energy_above_hull_meV_per_atom": 0, "magnetic_order": "none"}, "notes_on_the_results": {"notes": ["Charges from +1 to −1 were calculated, in a supercell of 80 atoms whose images lie 10.5 Å apart. There, at one mean-value k-point, away from Γ, VASP relaxed 47 defect structures with PBEsol, and then, with r²SCAN, the best at each charge that the defect held. A relaxation stops, often at its first step in the second functional, once it is predicted to gain under 4 meV more in the first or 8 meV in the second, and that gain is counted. One that runs out of steps may have up to 50 meV left. The size correction (after Kumagai and Oba) uses a static permittivity of 45 to 81 by axis. Each of three sites of Si had its own search through the charges. The numbers here are for the site Si1, on which the defect costs least in r²SCAN, to within 0.05 eV, at a charge of +1.", "VASP then relaxed the perfect cell and two of the defect's structures in HSE06, on the same lattice. The perfect cell's atoms moved by up to 0.02 Å, which gained 0.05 eV, and the defect's structures were given the same moves beforehand. The valence-band top is the perfect cell's highest level, moved by r²SCAN's step from its k-point to the true top, and the gap of 1.1 eV is HSE06's by our DFT code.", "With r²SCAN, VASP also relaxed the states that are stable or nearly so in a larger supercell, of 160 atoms whose images lie 14.2 Å apart, and corrected them likewise. That changed their energies by +0.01 eV at +1. HSE06 wasn't run in that cell, and its energies at those charges are given the same changes.", "As the Fermi level rises through the gap, the defect's charge goes from +1 to 0. (+1/0) is shallow: no deeper state of its electron was found, and a hydrogen-like model with a calculated band mass of 1.2 free-electron masses binds it by under 0.01 eV. No negative state was found to be stable in the gap.", "Counting from the valence-band top, the study from r²SCAN's energies, in the same gap, has (+1/0) shallow, under 0.01 eV from the conduction-band bottom by a hydrogen-like model.", "At a charge of +1, it has 5 Ru at 2.33 to 2.51 Å and 3 Si at 2.61 to 2.81 Å, where Si had 5 Ru at 2.36 to 2.59 Å and 3 Si at 2.63 to 2.81 Å.", "In HSE06 some of the charge is in a band at a charge of 0, so that state is left out.", "The defect's own relaxation in HSE06 gained 0.00 eV at +1.", "This method can miss carriers that trap themselves on low-spin Co in its oxides, so it may miss one on Ru here, and a shallow level may in truth be deep. At a charge of −1 the extra electrons spread widely from each of the search's usual starting structures that settled in PBEsol, whose conduction band lies too low. So four distorted starting structures were relaxed again at a k-point where that band lies 0.16 eV higher. None gave a settled structure with those electrons localised in the gap. A DX centre isn't ruled out.", "The levels on the other sites are only for information, and are from r²SCAN's energies in the first supercell, counted from HSE06's valence-band top. On Si2 it costs as much in mid-gap, and has (+1/0) shallow, under 0.01 eV from the conduction-band bottom by a hydrogen-like model. On Si3 it costs 0.17 eV more in mid-gap, and has (+1/0) shallow, under 0.01 eV from the conduction-band bottom by a hydrogen-like model.", "These further numbers aren't settled. A state at a charge of 0 isn't counted, since some of the charge is in a band. If it is counted, then by HSE06's own states, at +1 and 0, (+1/0) lies 0.21 eV inside the conduction band. The energy of so spread an electron depends on the cell. At its one k-point, the perfect crystal's lowest empty level lies 0.43 eV above the conduction-band bottom, and the electron gains up to 0.12 eV by exchange with itself.", "The remaining notes are on the crystal's structure and ground state.", "Learned potentials relaxed some other structures of this formula and put them higher, and DFT didn't calculate them, so one may still be lower."]}, "run_times": {"this_property": ["Our DFT code, r²SCAN single point (40 atoms, 16 k-points): 28 s on 4 vCPUs (AMD EPYC).", "Our DFT code, HSE06 single point with band energies (40 atoms, 45 k-points, bands at 4 k-points): 5.8 min on 32 vCPUs (AMD EPYC).", "Our DFT code, r²SCAN single point with band energies (40 atoms, 32 k-points, bands at 4 k-points): 14 s on 16 vCPUs (AMD EPYC).", "Our DFT code, r²SCAN DFPT Γ-point phonons, permittivity and Born charges with their ground state (40 atoms, 90 k-points, further k-points of its own for the field's response): 9.1 min on 16 vCPUs (AMD EPYC).", "pydefect, finite-size charge corrections, 50 runs: 2 to 3 s each on 4 vCPUs, summing to 1.9 min.", "Its runs, timed or not, include those on the perfect crystal, and the semilocal search for the defect's structures."]}}